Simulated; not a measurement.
{"formula": "La5RuSe4", "space_group": "I4/m", "property": "relaxed structure and formation energy", "method": {"name": "r²SCAN+rVV10", "program": "dft"}, "notes": ["A learned potential took the relaxation's first steps, and DFT finished it. No distortion of lower symmetry was looked for, except any that an order of spins or orbitals brings, so the crystal may be unstable against one.", "The hull is built from a list of measured and predicted phases of these elements, in the same method. Most of those were relaxed by a learned potential and then loosely by DFT, which in a few left the potential's cell as it was.", "In our tests the cohesive energies of 22 transition metals missed by 0.4 eV per atom on average, and a compound carries its elements' errors in proportion.", "The states at the Fermi level are averaged over about 0.1 eV.", "A label such as La1 counts that element's sites, in the structure's order.", "The formation energy is relative to double hcp La, hcp Ru and trigonal Se.", "Our list of phases has no other structure of this formula, so none was compared."], "structure": {"cell": {"a": 9.555, "c": 6.207}, "sites": [["La", "2a", 0, 0, 0], ["La", "8h", 0.2249, 0.4071, 0], ["Ru", "2b", 0, 0, 0.5], ["Se", "8h", 0.0927, 0.6947, 0]], "relaxed_in": "r²SCAN+rVV10", "before_relaxation": {"source": "a calculated one from the Alexandria database", "space_group": "I4/m", "cell": {"a": 9.613, "c": 6.168}, "sites": [["La", "2a", 0, 0, 0], ["La", "8h", 0.2215, 0.4058, 0], ["Ru", "2b", 0, 0, 0.5], ["Se", "8h", 0.093, 0.6952, 0]]}}, "values": {"formation_energy_eV_per_atom": -1.844, "energy_above_hull_meV_per_atom": 19, "cohesive_energy_eV_per_atom": 5.71, "band_gap_eV": 0.0, "states_at_fermi_level_per_eV_per_atom": 0.93, "unenhanced_sommerfeld_coefficient_mJ_per_K2_per_mol_of_atoms": 2.2, "density_g_per_cm3": 6.51, "volume_Å3_per_atom": 28.33, "magnetic_order": "none", "dimensions_of_bonding": 3, "is_polar": false, "nearest_neighbours_Å": {"La–Ru": 2.77, "La–Se": 3.02}, "neighbours": {"La1": "4 Se at 3.05 Å and 2 Ru at 3.10 Å", "La2": "1 Ru at 2.77 Å, 5 Se at 3.02 to 3.19 Å and 2 La at 3.92 Å", "Ru": "6 La (4 at 2.77 and 2 at 3.10 Å) [octahedron, uneven bonds]", "Se": "6 La at 3.02 to 3.19 Å"}, "lowest_mixture_of_other_formulas": [{"formula": "LaSe", "space_group": "Fm-3m", "share_of_atoms": 0.8, "formation_energy_eV_per_atom": -2.274, "structure_is_from": "the Materials Project"}, {"formula": "La2Ru", "space_group": "Pnma", "share_of_atoms": 0.15, "formation_energy_eV_per_atom": -0.296, "structure_is_from": "OQMD"}, {"formula": "Ru", "share_of_atoms": 0.05}], "energy_above_that_mixture_meV_per_atom": 19}, "notes_on_the_results": {"notes": ["Through its 4 Se, La1 shares edges with 4 La, and corners with 12 La (La–Se–La 85 to 172°). Through its 5 Se, La2 shares edges with 8 La, and corners with 9 La (La–Se–La 80 to 177°). That count leaves out Ru.", "No lower state came from starting with parallel or opposed spins."], "on_the_method": {"known_error": "On compounds with a large volume per atom in our tests, it missed measured formation enthalpies by 0.06 eV per atom and volumes by 1.7% on average. Its competing phases and elements may have used any of our builds. Put on one zero, their energies agreed within 0.13 meV per atom in nine of ten, but about one magnetic run in fifty ended in another state."}}, "run_times": {"relaxation_and_ground_state": ["The learned potential PET-MAD, first guess at the structure, which DFT may not use (10 atoms): 11 s on 4 vCPUs (AMD EPYC).", "r²SCAN+rVV10 single point, 9 runs (10 atoms): from 17 s (108 k-points, light settings) to 39 s (108 k-points, spin-polarised, light settings) on 4 vCPUs (Intel Xeon), summing to 4.8 min.", "r²SCAN+rVV10 single point, 9 runs: from 13 s (10 atoms, 320 k-points) to 1.8 min (20 atoms, 54 k-points, spin-polarised, light settings) on 16 vCPUs (Intel Xeon), summing to 5.7 min.", "r²SCAN+rVV10 relaxation (10 atoms, 160 k-points, 4 steps): 13 s on 16 vCPUs (Intel Xeon).", "r²SCAN+rVV10 single point with band energies (10 atoms, 160 k-points, bands at 112 k-points): 18 s on 16 vCPUs (Intel Xeon).", "Together these used 2.0 vCPU-hours."]}}